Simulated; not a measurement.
{"material": "amorphous Mg₀.₇Al₀.₃O₁.₁₅ on Ge", "family": "amorphous insulators on silicon, germanium and other cubic channels", "design": {"channel": "Ge", "host": "Mg", "guest": "Al", "share": 0.3, "nitrogen": 0}, "what": "one periodic stack of amorphous Mg₀.₇Al₀.₃O₁.₁₅ and Ge(001), with two interfaces", "formula": "Al22Mg51Ge88O100", "method": "A stack is periodic, with two abrupt interfaces on Ge(001), and has no native oxide, interlayer, hydrogen or fixed charge. The insulator has just enough extra anions to take the electrons of the faces' cut bonds. The insulator was melted and quenched between the faces by the learned potential PET-MAD, with every mass set to 25 u, under restraints that keep the channel whole, its back bonds free of anions, the anions apart and the film unpolarised. Then r²SCAN relaxed it for up to about eight steps at one k-point, with the channel's inner planes held, and lined up the two sides by the potentials at their atoms. The insulator's edges are medians over 6 cells of the glass alone, which PET-MAD quenched and r²SCAN relaxed. They are from PBE0 with 1/ε∞ of exact exchange, in one snapshot of PET-MAD's zero-point and 300 K vibrations. The channel's edges are HSE06's at r²SCAN's lattice, with the valence edge raised as spin–orbit coupling raises r²SCAN's. The code is our DFT code, but for the channel's lattice and spin–orbit shift and the glass's ε∞, which are VASP's.", "check_against_measurements": {"summary": "This method failed its check, against internal photoemission from one group on 12 channels and photoemission from seven groups on silicon. Between channels, a change in the insulator's conduction edge over the channel's valence edge was 0.68 eV off (root mean square), where 0.5 was allowed and predicting no change gives 0.70. A change of insulator was 0.69 eV off for electrons, against 0.64, and 0.87 for holes, against 0.92. Without silica, both were about twice as far off as predicting no change. Against internal photoemission, the conduction edges of insulators other than silica lay 0.5 eV too low on silicon, on average, and 0.5 eV too high on germanium. Barriers for holes were 0.7 eV too high on average, and Al₂O₃'s and HfO₂'s on silicon 0.9 to 2.3 eV too high. Nine of the alloy channels weren't compared, SiGe among them. The channel's gap, which the barrier for electrons subtracts, is unchecked, as are the density, the permittivity and the bonds.", "properties": {}}, "caveats": ["The potential feels no long-range field, and it sets where the ions near the interface end up, and so the interface's dipole. Melting eight pairs again in r²SCAN moved their mean barriers by up to 0.7 eV, and the standard errors leave that out.", "A stack has a gap if r²SCAN gives it over 0.3 eV at its one k-point. The others are averaged in, and the mean is unsound if they are the majority.", "By our own rule, a cell is partly crystallised if its cations' strongest Bragg peak is over half a perfect crystal's. Glassy ones have 0.15 to 0.4 of it, and some lie between.", "The hybrid's gaps of these glasses can miss those of real films by about 2 eV either way. Silica's is 9.9 eV against a measured 8.9 (Afanas'ev and Stesmans, 2000)."], "this_stack": {"electron_barrier_ev": 1.857, "hole_barrier_ev": 3.674, "r2scan_gap_at_one_k_point_ev": 0.818}, "mean_of_all_stacks": {"electron_barrier_ev": 2.247, "hole_barrier_ev": 3.283, "percent_with_a_gap": 90.0}, "partly_crystallised": false, "strongest_bragg_peak_of_the_cations": 0.213, "mean_atom_of_the_channel_faces": {"bonds_to_insulator_anions": 2.125, "bonds_to_insulator_cations": 0.312, "bonds_along_the_face": 0.0, "share_with_under_four_bonds": 0.0}, "largest_force_left_ev_angstrom": 0.106, "quench_ps": 14.4, "structure_from_learned_potential": {"lattice_angstrom": [[11.361, 0.0, 0.0], [0.0, 11.361, 0.0], [0.0, 0.0, 32.733]], "sites_fractional": [["Ge", 0.0126, 0.0192, 0.4355], ["Ge", 0.2347, 0.2233, 0.4274], ["Ge", 0.0334, 0.5211, 0.4335], ["Ge", 0.2403, 0.7482, 0.4397], ["Ge", 0.4635, 0.9807, 0.462], ["Ge", 0.7265, 0.2519, 0.4353], ["Ge", 0.5176, 0.522, 0.4266], ["Ge", 0.7304, 0.7384, 0.4342], ["Ge", 0.1204, 0.3693, 0.3884], ["Ge", 0.3903, 0.1047, 0.3958], ["Ge", 0.1222, 0.8752, 0.3925], ["Ge", 0.3734, 0.6399, 0.3898], ["Ge", 0.6329, 0.384, 0.3866], ["Ge", 0.865, 0.126, 0.3935], ["Ge", 0.607, 0.8878, 0.3975], ["Ge", 0.8817, 0.6315, 0.3931], ["Ge", 0.9912, 0.245, 0.3475], ["Ge", 0.2529, 0.997, 0.3493], ["Ge", 0.0011, 0.753, 0.3477], ["Ge", 0.2517, 0.5013, 0.3482], ["Ge", 0.5012, 0.2474, 0.3493], ["Ge", 0.7451, 0.9951, 0.3501], ["Ge", 0.5049, 0.7579, 0.3477], ["Ge", 0.7607, 0.5075, 0.3466], ["Ge", 0.125, 0.125, 0.3037], ["Ge", 0.375, 0.375, 0.3037], ["Ge", 0.125, 0.625, 0.3037], ["Ge", 0.375, 0.875, 0.3037], ["Ge", 0.625, 0.125, 0.3037], ["Ge", 0.875, 0.375, 0.3037], ["Ge", 0.625, 0.625, 0.3037], ["Ge", 0.875, 0.875, 0.3037], ["Ge", 0.0, 0.0, 0.2603], ["Ge", 0.25, 0.25, 0.2603], ["Ge", 0.0, 0.5, 0.2603], ["Ge", 0.25, 0.75, 0.2603], ["Ge", 0.5, 0.0, 0.2603], ["Ge", 0.75, 0.25, 0.2603], ["Ge", 0.5, 0.5, 0.2603], ["Ge", 0.75, 0.75, 0.2603], ["Ge", 0.125, 0.375, 0.2169], ["Ge", 0.375, 0.125, 0.2169], ["Ge", 0.125, 0.875, 0.2169], ["Ge", 0.375, 0.625, 0.2169], ["Ge", 0.625, 0.375, 0.2169], ["Ge", 0.875, 0.125, 0.2169], ["Ge", 0.625, 0.875, 0.2169], ["Ge", 0.875, 0.625, 0.2169], ["Ge", 0.0, 0.25, 0.1735], ["Ge", 0.25, 0.0, 0.1735], ["Ge", 0.0, 0.75, 0.1735], ["Ge", 0.25, 0.5, 0.1735], ["Ge", 0.5, 0.25, 0.1735], ["Ge", 0.75, 0.0, 0.1735], ["Ge", 0.5, 0.75, 0.1735], ["Ge", 0.75, 0.5, 0.1735], ["Ge", 0.125, 0.125, 0.1302], ["Ge", 0.375, 0.375, 0.1302], ["Ge", 0.125, 0.625, 0.1302], ["Ge", 0.375, 0.875, 0.1302], ["Ge", 0.625, 0.125, 0.1302], ["Ge", 0.875, 0.375, 0.1302], ["Ge", 0.625, 0.625, 0.1302], ["Ge", 0.875, 0.875, 0.1302], ["Ge", 0.9975, 0.004, 0.0872], ["Ge", 0.2575, 0.2458, 0.0842], ["Ge", 0.0099, 0.4932, 0.0863], ["Ge", 0.2466, 0.7509, 0.0892], ["Ge", 0.5035, 0.0012, 0.0848], ["Ge", 0.7459, 0.2502, 0.0859], ["Ge", 0.5054, 0.4982, 0.0865], ["Ge", 0.7468, 0.7494, 0.0866], ["Ge", 0.1314, 0.3658, 0.0392], ["Ge", 0.3978, 0.137, 0.0386], ["Ge", 0.1317, 0.884, 0.0474], ["Ge", 0.3736, 0.6286, 0.0482], ["Ge", 0.627, 0.3745, 0.0404], ["Ge", 0.8673, 0.12, 0.0429], ["Ge", 0.6254, 0.8731, 0.0404], ["Ge", 0.8865, 0.6296, 0.0484], ["Ge", 0.9826, 0.2477, 0.9977], ["Ge", 0.2655, 0.9967, 0.0044], ["Ge", 0.994, 0.7705, 0.0068], ["Ge", 0.279, 0.49, 0.0014], ["Ge", 0.5078, 0.2703, 0.9834], ["Ge", 0.7727, 0.9729, 0.9972], ["Ge", 0.464, 0.7731, 0.0034], ["Ge", 0.7967, 0.4792, 0.0071], ["Al", 0.7726, 0.4518, 0.5772], ["Mg", 0.3257, 0.2904, 0.6151], ["O", 0.482, 0.007, 0.5826], ["O", 0.2849, 0.2826, 0.4762], ["Mg", 0.7861, 0.9332, 0.7541], ["O", 0.8785, 0.3738, 0.7439], ["Mg", 0.6623, 0.1551, 0.751], ["O", 0.0507, 0.1428, 0.7787], ["O", 0.111, 0.8114, 0.7198], ["O", 0.4641, 0.1974, 0.6439], ["O", 0.7292, 0.0213, 0.949], ["Al", 0.8495, 0.8749, 0.8421], ["Mg", 0.6585, 0.1433, 0.5099], ["Mg", 0.9015, 0.2236, 0.7722], ["Mg", 0.2548, 0.3103, 0.8478], ["O", 0.3822, 0.3808, 0.9852], ["O", 0.1393, 0.1124, 0.4503], ["O", 0.6102, 0.7624, 0.548], ["Mg", 0.2838, 0.462, 0.4814], ["O", 0.7577, 0.2327, 0.8063], ["O", 0.9071, 0.3829, 0.9839], ["O", 0.1662, 0.0002, 0.868], ["O", 0.2021, 0.5295, 0.7363], ["O", 0.672, 0.0186, 0.7906], ["Mg", 0.8253, 0.0168, 0.5977], ["O", 0.4255, 0.4306, 0.5935], ["O", 0.1714, 0.4347, 0.8179], ["O", 0.5119, 0.2415, 0.5394], ["Mg", 0.7687, 0.382, 0.8387], ["O", 0.4852, 0.695, 0.9585], ["O", 0.1425, 0.3429, 0.618], ["Al", 0.5308, 0.0543, 0.6318], ["O", 0.2366, 0.748, 0.8982], ["Mg", 0.3191, 0.3514, 0.9264], ["O", 0.3611, 0.0463, 0.5058], ["O", 0.6584, 0.2732, 0.9582], ["Mg", 0.4817, 0.1448, 0.8889], ["Mg", 0.1155, 0.617, 0.5148], ["Mg", 0.6542, 0.6404, 0.5098], ["O", 0.3561, 0.8341, 0.7356], ["Mg", 0.3585, 0.5861, 0.5736], ["O", 0.4813, 0.9421, 0.664], ["O", 0.6435, 0.4953, 0.5456], ["Mg", 0.8848, 0.5761, 0.6549], ["Mg", 0.4828, 0.2513, 0.7014], ["O", 0.6318, 0.4815, 0.8397], ["Al", 0.5083, 0.4855, 0.8705], ["O", 0.9315, 0.7429, 0.6547], ["O", 0.7202, 0.7758, 0.9284], ["Mg", 0.6862, 0.6416, 0.7232], ["O", 0.6524, 0.2842, 0.7037], ["Al", 0.2645, 0.8836, 0.5144], ["O", 0.2783, 0.1623, 0.5734], ["O", 0.8061, 0.3338, 0.8975], ["O", 0.8725, 0.8705, 0.5623], ["O", 0.7921, 0.2746, 0.4835], ["Mg", 0.126, 0.121, 0.9159], ["Mg", 0.3696, 0.1702, 0.7727], ["O", 0.1778, 0.5841, 0.4477], ["O", 0.6974, 0.8417, 0.8477], ["Al", 0.0474, 0.5112, 0.8405], ["Al", 0.5522, 0.3774, 0.5694], ["Mg", 0.142, 0.0327, 0.5908], ["Mg", 0.046, 0.8958, 0.6695], ["O", 0.3405, 0.64, 0.7881], ["O", 0.7677, 0.0649, 0.5424], ["O", 0.8722, 0.0342, 0.8479], ["O", 0.6728, 0.3555, 0.6028], ["O", 0.0448, 0.5082, 0.6644], ["Mg", 0.7257, 0.8914, 0.526], ["Al", 0.7363, 0.0979, 0.832], ["O", 0.3592, 0.8536, 0.469], ["Mg", 0.1238, 0.622, 0.924], ["O", 0.6477, 0.1005, 0.8766], ["O", 0.1033, 0.6479, 0.8184], ["Mg", 0.0274, 0.2743, 0.5783], ["O", 0.7528, 0.5288, 0.9584], ["O", 0.0644, 0.7189, 0.5611], ["Mg", 0.9315, 0.3539, 0.506], ["Mg", 0.6503, 0.6704, 0.5965], ["Mg", 0.0179, 0.7604, 0.7747], ["O", 0.162, 0.7789, 0.4883], ["O", 0.5035, 0.6519, 0.705], ["O", 0.9148, 0.463, 0.8192], ["O", 0.6897, 0.7895, 0.6353], ["O", 0.1693, 0.2812, 0.9004], ["Mg", 0.0403, 0.0152, 0.8186], ["Al", 0.1256, 0.1391, 0.7317], ["O", 0.4975, 0.1147, 0.7385], ["O", 0.3873, 0.3925, 0.8724], ["Mg", 0.6533, 0.6423, 0.8185], ["O", 0.6832, 0.0794, 0.6309], ["O", 0.4533, 0.4521, 0.4694], ["Mg", 0.5412, 0.7857, 0.6648], ["O", 0.7384, 0.8103, 0.7154], ["O", 0.3009, 0.4413, 0.6672], ["O", 0.4012, 0.9951, 0.8951], ["O", 0.1501, 0.884, 0.6222], ["Mg", 0.7585, 0.1698, 0.9212], ["O", 0.9, 0.87, 0.7917], ["O", 0.8671, 0.2608, 0.6689], ["O", 0.9527, 0.9791, 0.4826], ["O", 0.5893, 0.1979, 0.4558], ["Mg", 0.0872, 0.6338, 0.7065], ["O", 0.76, 0.5126, 0.6872], ["Mg", 0.8871, 0.7787, 0.9281], ["Al", 0.7016, 0.4019, 0.9308], ["Al", 0.4136, 0.1127, 0.5526], ["Mg", 0.1909, 0.1457, 0.5116], ["Mg", 0.367, 0.6467, 0.9193], ["Al", 0.8025, 0.8295, 0.6674], ["O", 0.9957, 0.502, 0.4855], ["O", 0.394, 0.9062, 0.8205], ["O", 0.9828, 0.1952, 0.9459], ["O", 0.9701, 0.6174, 0.7468], ["O", 0.2564, 0.5388, 0.5307], ["O", 0.1503, 0.9752, 0.5338], ["Al", 0.2553, 0.3942, 0.718], ["Mg", 0.9303, 0.0988, 0.5285], ["O", 0.1939, 0.0213, 0.9578], ["O", 0.8996, 0.383, 0.5633], ["O", 0.0449, 0.0807, 0.6907], ["O", 0.7436, 0.5833, 0.7738], ["Mg", 0.0117, 0.8614, 0.5241], ["O", 0.0218, 0.7059, 0.9593], ["Mg", 0.1233, 0.8036, 0.8546], ["O", 0.4712, 0.6384, 0.8722], ["O", 0.5721, 0.4749, 0.9193], ["Al", 0.8914, 0.1031, 0.6846], ["O", 0.5858, 0.9804, 0.4946], ["O", 0.2561, 0.5351, 0.9489], ["O", 0.9555, 0.8102, 0.8742], ["Mg", 0.4754, 0.8326, 0.576], ["Al", 0.7819, 0.368, 0.7031], ["O", 0.3542, 0.8745, 0.9827], ["Mg", 0.4619, 0.2848, 0.4812], ["Al", 0.2108, 0.5605, 0.7889], ["Al", 0.8789, 0.5149, 0.7691], ["O", 0.6244, 0.6186, 0.4507], ["O", 0.3106, 0.7979, 0.5588], ["Mg", 0.567, 0.8986, 0.8099], ["O", 0.231, 0.6227, 0.6167], ["O", 0.0428, 0.2303, 0.5202], ["Mg", 0.3988, 0.7374, 0.8324], ["O", 0.7736, 0.7584, 0.4852], ["O", 0.8937, 0.8765, 0.9837], ["O", 0.809, 0.5894, 0.5992], ["Mg", 0.6868, 0.2396, 0.6439], ["O", 0.3701, 0.3187, 0.7406], ["O", 0.8215, 0.0987, 0.7324], ["Mg", 0.4248, 0.5623, 0.6563], ["O", 0.5441, 0.741, 0.787], ["O", 0.4364, 0.2199, 0.9386], ["O", 0.8746, 0.966, 0.6591], ["Al", 0.3174, 0.0115, 0.8495], ["O", 0.9848, 0.1084, 0.5907], ["Al", 0.175, 0.4878, 0.6354], ["Mg", 0.9145, 0.7328, 0.5918], ["Al", 0.1863, 0.7611, 0.5927], ["Mg", 0.0344, 0.324, 0.6698], ["Mg", 0.9921, 0.3529, 0.9143], ["Mg", 0.6297, 0.6386, 0.9343], ["Mg", 0.4115, 0.9858, 0.7142], ["Al", 0.2168, 0.8879, 0.7511], ["O", 0.4791, 0.6787, 0.6155], ["Mg", 0.2832, 0.9046, 0.9242], ["O", 0.1454, 0.2848, 0.7129], ["O", 0.2519, 0.0453, 0.7397], ["O", 0.3447, 0.1587, 0.8318], ["O", 0.1424, 0.8784, 0.798], ["Al", 0.4335, 0.7074, 0.7509], ["O", 0.0377, 0.5077, 0.893], ["Mg", 0.6611, 0.9178, 0.9039]]}, "structure_after_r2scan": {"lattice_angstrom": [[11.361, 0.0, 0.0], [0.0, 11.361, 0.0], [0.0, 0.0, 32.733]], "sites_fractional": [["Ge", 0.0058, 0.0262, 0.4333], ["Ge", 0.2221, 0.2341, 0.4242], ["Ge", 0.0191, 0.5243, 0.4298], ["Ge", 0.2196, 0.7417, 0.434], ["Ge", 0.4425, 0.0091, 0.4632], ["Ge", 0.7189, 0.2546, 0.4341], ["Ge", 0.511, 0.5236, 0.426], ["Ge", 0.7205, 0.7458, 0.4314], ["Ge", 0.1087, 0.3732, 0.3852], ["Ge", 0.382, 0.1143, 0.3962], ["Ge", 0.1129, 0.8802, 0.3905], ["Ge", 0.3726, 0.6432, 0.3887], ["Ge", 0.628, 0.3879, 0.3863], ["Ge", 0.8551, 0.1261, 0.3918], ["Ge", 0.601, 0.8959, 0.3952], ["Ge", 0.8729, 0.6385, 0.3913], ["Ge", 0.9859, 0.2417, 0.3458], ["Ge", 0.2526, 0.9984, 0.3489], ["Ge", 0.9986, 0.7524, 0.3457], ["Ge", 0.2498, 0.5024, 0.3475], ["Ge", 0.5008, 0.2466, 0.3489], ["Ge", 0.7427, 0.991, 0.3476], ["Ge", 0.5072, 0.7592, 0.3464], ["Ge", 0.7584, 0.5072, 0.3457], ["Ge", 0.125, 0.125, 0.3037], ["Ge", 0.375, 0.375, 0.3037], ["Ge", 0.125, 0.625, 0.3037], ["Ge", 0.375, 0.875, 0.3037], ["Ge", 0.625, 0.125, 0.3037], ["Ge", 0.875, 0.375, 0.3037], ["Ge", 0.625, 0.625, 0.3037], ["Ge", 0.875, 0.875, 0.3037], ["Ge", 0.0, 0.0, 0.2603], ["Ge", 0.25, 0.25, 0.2603], ["Ge", 0.0, 0.5, 0.2603], ["Ge", 0.25, 0.75, 0.2603], ["Ge", 0.5, 0.0, 0.2603], ["Ge", 0.75, 0.25, 0.2603], ["Ge", 0.5, 0.5, 0.2603], ["Ge", 0.75, 0.75, 0.2603], ["Ge", 0.125, 0.375, 0.2169], ["Ge", 0.375, 0.125, 0.2169], ["Ge", 0.125, 0.875, 0.2169], ["Ge", 0.375, 0.625, 0.2169], ["Ge", 0.625, 0.375, 0.2169], ["Ge", 0.875, 0.125, 0.2169], ["Ge", 0.625, 0.875, 0.2169], ["Ge", 0.875, 0.625, 0.2169], ["Ge", 0.0, 0.25, 0.1735], ["Ge", 0.25, 0.0, 0.1735], ["Ge", 0.0, 0.75, 0.1735], ["Ge", 0.25, 0.5, 0.1735], ["Ge", 0.5, 0.25, 0.1735], ["Ge", 0.75, 0.0, 0.1735], ["Ge", 0.5, 0.75, 0.1735], ["Ge", 0.75, 0.5, 0.1735], ["Ge", 0.125, 0.125, 0.1302], ["Ge", 0.375, 0.375, 0.1302], ["Ge", 0.125, 0.625, 0.1302], ["Ge", 0.375, 0.875, 0.1302], ["Ge", 0.625, 0.125, 0.1302], ["Ge", 0.875, 0.375, 0.1302], ["Ge", 0.625, 0.625, 0.1302], ["Ge", 0.875, 0.875, 0.1302], ["Ge", 0.9986, 0.0027, 0.0875], ["Ge", 0.2557, 0.2469, 0.0849], ["Ge", 0.0097, 0.4937, 0.0863], ["Ge", 0.2464, 0.7516, 0.0889], ["Ge", 0.5019, 0.0007, 0.0851], ["Ge", 0.7466, 0.2501, 0.0869], ["Ge", 0.5032, 0.5004, 0.0865], ["Ge", 0.7453, 0.7507, 0.0868], ["Ge", 0.1323, 0.3672, 0.0381], ["Ge", 0.3944, 0.1381, 0.0398], ["Ge", 0.1312, 0.8833, 0.0463], ["Ge", 0.3731, 0.6319, 0.0465], ["Ge", 0.6273, 0.375, 0.0419], ["Ge", 0.8682, 0.1209, 0.044], ["Ge", 0.6231, 0.873, 0.0394], ["Ge", 0.8857, 0.6318, 0.0489], ["Ge", 0.9775, 0.2512, 0.9983], ["Ge", 0.2641, 0.9996, 0.0041], ["Ge", 0.9905, 0.7724, 0.0065], ["Ge", 0.2789, 0.4932, 0.0003], ["Ge", 0.5048, 0.2744, 0.9869], ["Ge", 0.7718, 0.9778, 0.9984], ["Ge", 0.4612, 0.7757, 0.0004], ["Ge", 0.7922, 0.4828, 0.009], ["Al", 0.7604, 0.4601, 0.5747], ["Mg", 0.3062, 0.3008, 0.6141], ["O", 0.4603, 0.0177, 0.5774], ["O", 0.2611, 0.3039, 0.4716], ["Mg", 0.7655, 0.93, 0.753], ["O", 0.8696, 0.3705, 0.7401], ["Mg", 0.6442, 0.1542, 0.7496], ["O", 0.0381, 0.147, 0.7749], ["O", 0.0975, 0.8089, 0.7178], ["O", 0.442, 0.2021, 0.6405], ["O", 0.7292, 0.0347, 0.9512], ["Al", 0.8386, 0.8809, 0.8416], ["Mg", 0.6401, 0.1541, 0.5091], ["Mg", 0.885, 0.2178, 0.7687], ["Mg", 0.2489, 0.3046, 0.8477], ["O", 0.3925, 0.3966, 0.9822], ["O", 0.1333, 0.1177, 0.447], ["O", 0.5927, 0.7738, 0.5447], ["Mg", 0.2725, 0.4762, 0.4774], ["O", 0.7467, 0.229, 0.8044], ["O", 0.8982, 0.3842, 0.9852], ["O", 0.1567, 0.0007, 0.8679], ["O", 0.1748, 0.5197, 0.7355], ["O", 0.6513, 0.0188, 0.7896], ["Mg", 0.8116, 0.025, 0.5934], ["O", 0.4119, 0.4465, 0.5945], ["O", 0.167, 0.4363, 0.8199], ["O", 0.4999, 0.2612, 0.5409], ["Mg", 0.7591, 0.3745, 0.8373], ["O", 0.478, 0.7022, 0.9538], ["O", 0.1246, 0.3521, 0.6147], ["Al", 0.5113, 0.0616, 0.6272], ["O", 0.228, 0.7536, 0.8981], ["Mg", 0.3123, 0.3323, 0.9296], ["O", 0.3672, 0.1126, 0.4989], ["O", 0.6446, 0.287, 0.9558], ["Mg", 0.4778, 0.1666, 0.8922], ["Mg", 0.0957, 0.6206, 0.5147], ["Mg", 0.6402, 0.6523, 0.507], ["O", 0.3443, 0.8397, 0.734], ["Mg", 0.3415, 0.6003, 0.5703], ["O", 0.4626, 0.9445, 0.6578], ["O", 0.6292, 0.5101, 0.5449], ["Mg", 0.871, 0.5826, 0.6508], ["Mg", 0.4691, 0.2544, 0.6981], ["O", 0.6068, 0.4514, 0.834], ["Al", 0.4959, 0.4648, 0.8698], ["O", 0.9161, 0.7501, 0.6518], ["O", 0.7146, 0.7908, 0.9323], ["Mg", 0.6773, 0.6399, 0.7163], ["O", 0.6386, 0.2854, 0.701], ["Al", 0.2458, 0.8668, 0.5127], ["O", 0.2596, 0.1754, 0.571], ["O", 0.8028, 0.3426, 0.8976], ["O", 0.8527, 0.8769, 0.5595], ["O", 0.7943, 0.2691, 0.481], ["Mg", 0.1168, 0.1193, 0.916], ["Mg", 0.3488, 0.1698, 0.7666], ["O", 0.1666, 0.5851, 0.4396], ["O", 0.6865, 0.8751, 0.8526], ["Al", 0.0365, 0.5132, 0.8391], ["Al", 0.5382, 0.3936, 0.5695], ["Mg", 0.1304, 0.0404, 0.587], ["Mg", 0.0298, 0.8969, 0.6674], ["O", 0.3263, 0.6374, 0.7814], ["O", 0.7521, 0.0727, 0.5388], ["O", 0.8683, 0.0394, 0.8427], ["O", 0.6604, 0.3674, 0.6017], ["O", 0.0274, 0.5134, 0.6621], ["Mg", 0.7083, 0.9016, 0.5223], ["Al", 0.7231, 0.0947, 0.8312], ["O", 0.3487, 0.8849, 0.4728], ["Mg", 0.1148, 0.6262, 0.9226], ["O", 0.6443, 0.1165, 0.878], ["O", 0.0934, 0.648, 0.816], ["Mg", 0.0163, 0.2794, 0.5743], ["O", 0.7464, 0.5349, 0.9606], ["O", 0.0495, 0.7312, 0.5587], ["Mg", 0.9236, 0.365, 0.5028], ["Mg", 0.6348, 0.6755, 0.5919], ["Mg", 0.001, 0.7608, 0.774], ["O", 0.1527, 0.77, 0.4842], ["O", 0.4906, 0.6551, 0.7014], ["O", 0.9021, 0.4663, 0.8172], ["O", 0.6744, 0.789, 0.6324], ["O", 0.1634, 0.2802, 0.9012], ["Mg", 0.0374, 0.028, 0.8176], ["Al", 0.1093, 0.1382, 0.7275], ["O", 0.4813, 0.1153, 0.7339], ["O", 0.4025, 0.3421, 0.8773], ["Mg", 0.6103, 0.5957, 0.8051], ["O", 0.6627, 0.0863, 0.6253], ["O", 0.4436, 0.4582, 0.469], ["Mg", 0.5244, 0.7878, 0.6605], ["O", 0.7226, 0.8115, 0.7121], ["O", 0.2817, 0.447, 0.6646], ["O", 0.3914, 0.0172, 0.893], ["O", 0.1345, 0.8922, 0.6195], ["Mg", 0.752, 0.1819, 0.9221], ["O", 0.87, 0.8535, 0.7906], ["O", 0.8516, 0.2585, 0.666], ["O", 0.9465, 0.99, 0.481], ["O", 0.579, 0.2169, 0.4559], ["Mg", 0.0683, 0.6323, 0.7061], ["O", 0.7484, 0.5107, 0.6811], ["Mg", 0.8818, 0.7903, 0.9284], ["Al", 0.6983, 0.4131, 0.9302], ["Al", 0.3986, 0.136, 0.5517], ["Mg", 0.1807, 0.1569, 0.5077], ["Mg", 0.3564, 0.6444, 0.9171], ["Al", 0.7852, 0.8349, 0.664], ["O", 0.9834, 0.5133, 0.4823], ["O", 0.3793, 0.897, 0.8236], ["O", 0.9765, 0.1999, 0.9464], ["O", 0.9467, 0.6213, 0.7451], ["O", 0.241, 0.5466, 0.5275], ["O", 0.1515, 0.9775, 0.5302], ["Al", 0.2372, 0.3926, 0.7144], ["Mg", 0.907, 0.1208, 0.5215], ["O", 0.1899, 0.0237, 0.9578], ["O", 0.885, 0.3879, 0.5599], ["O", 0.0255, 0.0729, 0.689], ["O", 0.7188, 0.5571, 0.765], ["Mg", 0.9944, 0.8783, 0.5244], ["O", 0.012, 0.7079, 0.9585], ["Mg", 0.1133, 0.8141, 0.8542], ["O", 0.4244, 0.6022, 0.8651], ["O", 0.5792, 0.4946, 0.9136], ["Al", 0.8739, 0.1021, 0.6825], ["O", 0.576, 0.9939, 0.4888], ["O", 0.2459, 0.5377, 0.9488], ["O", 0.9456, 0.8175, 0.8739], ["Mg", 0.4593, 0.8412, 0.5742], ["Al", 0.7676, 0.3697, 0.7006], ["O", 0.3555, 0.8818, 0.9812], ["Mg", 0.4382, 0.2857, 0.4812], ["Al", 0.1984, 0.5567, 0.7867], ["Al", 0.8643, 0.5102, 0.7661], ["O", 0.6179, 0.6232, 0.4483], ["O", 0.2959, 0.7914, 0.5577], ["Mg", 0.5542, 0.8937, 0.8128], ["O", 0.2125, 0.6285, 0.6146], ["O", 0.0331, 0.2411, 0.516], ["Mg", 0.3767, 0.7266, 0.8291], ["O", 0.761, 0.7681, 0.4825], ["O", 0.8937, 0.8838, 0.9844], ["O", 0.7991, 0.5979, 0.5951], ["Mg", 0.6766, 0.2441, 0.6406], ["O", 0.354, 0.3204, 0.7366], ["O", 0.8031, 0.0954, 0.7301], ["Mg", 0.4111, 0.5609, 0.6503], ["O", 0.5292, 0.7363, 0.7865], ["O", 0.4254, 0.2032, 0.9477], ["O", 0.8537, 0.9715, 0.6542], ["Al", 0.308, 0.0166, 0.8475], ["O", 0.9719, 0.1129, 0.5841], ["Al", 0.1572, 0.4948, 0.6333], ["Mg", 0.8978, 0.7424, 0.5893], ["Al", 0.1697, 0.7667, 0.5918], ["Mg", 0.015, 0.3307, 0.6666], ["Mg", 0.9868, 0.3562, 0.9139], ["Mg", 0.6319, 0.6488, 0.9362], ["Mg", 0.395, 0.9883, 0.7089], ["Al", 0.2011, 0.8894, 0.7484], ["O", 0.4635, 0.6862, 0.6121], ["Mg", 0.2825, 0.9126, 0.9223], ["O", 0.1315, 0.2805, 0.7064], ["O", 0.2354, 0.045, 0.735], ["O", 0.3115, 0.1555, 0.8234], ["O", 0.1244, 0.8844, 0.7955], ["Al", 0.4218, 0.7117, 0.7471], ["O", 0.0288, 0.5103, 0.8918], ["Mg", 0.6561, 0.9346, 0.9073]]}, "definitions": "The barrier for holes is the channel's valence edge less the insulator's, and that for electrons is the insulator's conduction edge less the channel's. By our own rule, the glass's valence edge passes over one filled level for every 20 anions, which in oxides usually puts it 0.2 to 0.7 eV under the highest, and with nitrogen can put it further. Its conduction edge passes over up to as many empty levels that are spread over fewer than ten atoms.", "run_times": ["r²SCAN and HSE06 on the channel's crystal in our DFT code (8 atoms): 44 s on 16 vCPUs (Intel Xeon).", "melt, quench and vibrations of the glass with PET-MAD, 6 runs (129 atoms): 3,215 to 3,412 s each on 4 vCPUs (AMD EPYC).", "r²SCAN relaxation of the glass in our DFT code, 6 runs (129 atoms): 93 to 545 s each on 16 vCPUs (AMD EPYC, Intel Xeon).", "levels of the glass in our DFT code, once with HSE06 and twice with dielectric-dependent PBE0, 6 runs (129 atoms): 276 to 616 s each on 16 vCPUs (AMD EPYC, Intel Xeon).", "melt and quench of the insulator on the channel with PET-MAD, 10 runs (261 atoms): 634 to 2,648 s each on 16 vCPUs (AMD EPYC, Intel Xeon).", "r²SCAN relaxation of the stack in our DFT code, 10 runs (261 atoms): 239 to 465 s each on 16 vCPUs (AMD EPYC, Intel Xeon)."]}